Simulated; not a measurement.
{"material": "amorphous SiO₂/largely crystalline HfO₂ with an oxide layer of P, at 10.9×10¹⁴ cations/cm²", "family": "thinner and thicker dipole layers between amorphous silica and largely crystalline hafnia", "design": {"dopant": "P", "codopant": null, "share": 50, "cations": 12}, "added_cations_1e14_per_cm2": {"P": 10.88}, "method": "Learned potentials made this structure. NEP89 quenched the two films, and PET-MAD relaxed them, and then, with every mass set to 25 u, melted the middle of the stack at 5000 K, held it at 3200 K for 4.5 ps, cooled it to 1400 K in 9 ps and then to 100 K, and relaxed it. r²SCAN at 500 eV (PAW, Γ point, dipole correction) then relaxed it for up to 12 steps, towards 0.12 eV/Å. Atoms tagged 0 stayed where the potentials put them, and those tagged 2 moved as one body. The undoped stacks' and crystalline oxides' values were calculated beforehand in the DFT code, with the same PAW files. A threshold shift is the vacuum step of a blank, which is the same stack with a layer of HfO₂, less this stack's. In trials with P alone, at eight cations a cell, no chain of bonds joined the silica to the hafnia in 3 of 16 cells. The shift of such a cell is that of two separate faces with the oxide between them, and not of a bonded gate stack. The blank's layer has as many cations as this one. What HSE06 adds to the blank is taken from a blank with eight. No cell was tested for whether bonds still join the silica to the hafnia.", "check_against_measurements": "At this dose the method failed its check. With La, Al and Y, mean shifts from the blank were 0.37 V off, where predicting no shift gives 0.29, though the three came out in the measured order. From the stack with no layer, which wasn't the check's zero, they were 0.20 V off. The measured values were interpolated or scaled from other doses, and the other elements and quantities are unchecked at this one. No measured shift was compared for P.", "limits": "There is no silicon channel, gate metal or fixed charge, and the layer was put at the interface by hand. The potentials have no explicit long-range electrostatics. PET-MAD's energies favour large dipoles more than r²SCAN's do, so it probably exaggerates differences between layers. The slab's free faces can set its gap. The melt's height is fixed by an assumed volume for each oxide, which the added thickness mostly repeats.", "note": "This is one small glass. Its step scatters from glass to glass by 0.6 to 1.2 V, depending on the layer, so only the mean of many is a prediction. A state's shares are as the DFT code divides it among the atoms, and another division would give other shares.", "zero_of_the_shifts": "The blank only adds HfO₂ to HfO₂, which should shift nothing, yet its vacuum step lies 0.41 ± 0.05 V from that of the stack with no layer, for an unknown cause. So the zero of these shifts is unsure by about that much, and those from the blank were mostly more negative than the measured ones.", "threshold_shift_of_all_cells_V": {"mean": -1.039, "standard_error": 0.156, "cells": 119, "mean_from_the_stack_with_no_layer": -0.634}, "r2SCAN": {"vacuum_step_hafnia_less_silica_eV": 0.369, "slab_gap_eV": 3.608, "highest_filled_state_shares": {"O": 0.96, "Si": 0.0, "Hf": 0.04, "P": 0.0}, "lowest_empty_state_shares": {"O": 0.65, "Si": 0.19, "Hf": 0.02, "P": 0.14}, "threshold_shift_V": -1.454, "largest_force_left_eV_per_angstrom": 0.111, "dopants": {"P": {"effective_coordination_number": 3.79, "oxygen_bond_angstrom": 1.536, "share_of_its_oxygens_on_Si": 0.05, "share_of_its_oxygens_on_Hf": 0.58}}, "Si_O_Si_bridges": 47, "oxygens_on_one_Si": 2, "O_O_bonds": 0}, "structure_from_the_learned_potentials": {"cell_angstrom": [10.5, 10.5, 32.0], "elements": "O O O Si O O Si O O Si Si Si O O Si Si O Si O Si O Si Si Si O O Si O Si O O O Si Si O O Si O O Si O O Si O O O O O O O O O O Si O Si Si O O Si O O O O O O O O Si O O O O O O O Hf Hf Hf Hf Hf Hf O Hf O Hf O O O O Hf O Hf O O O Hf O O Hf O O O O O O Hf Hf O O O O Hf Hf O O O O O O O O O O Hf O O O O O Hf Hf Hf Hf O Hf O Hf O O O O O Hf P O P O O O P P O P O O O O O O O O P P O O O O O O O O O O O O P O O P P P O O P O", "tags": "100100001000001110111101111100100010100001000010111100110001100001110101211222212111111212221122221122111111212121212111212221212211222212121221111111111111111111111111111111111111111111", "positions_angstrom": [[1.348, 10.343, 12.648], [1.394, 6.51, 7.35], [8.62, 4.161, 5.093], [0.322, 6.733, 11.028], [8.257, 10.079, 8.632], [5.277, 7.773, 5.564], [3.845, 8.242, 6.132], [9.301, 0.424, 6.531], [5.111, 8.376, 10.069], [4.896, 7.31, 8.843], [1.675, 0.043, 8.718], [8.517, 4.153, 8.22], [9.757, 8.275, 7.264], [2.667, 0.768, 7.681], [8.369, 10.05, 10.28], [6.963, 2.31, 10.982], [5.623, 2.468, 11.889], [6.628, 7.547, 6.418], [4.169, 6.009, 9.529], [2.65, 0.233, 11.761], [4.034, 2.231, 9.827], [7.348, 7.582, 12.113], [4.367, 3.67, 6.135], [4.649, 8.364, 11.647], [9.899, 10.225, 10.827], [9.753, 5.616, 11.567], [8.323, 5.009, 11.09], [0.204, 8.036, 12.056], [2.022, 5.938, 5.967], [6.277, 7.185, 7.985], [7.99, 8.615, 11.034], [3.202, 4.806, 6.001], [3.911, 0.792, 6.67], [8.727, 9.536, 7.182], [6.535, 2.629, 9.441], [3.847, 7.892, 7.736], [10.461, 9.65, 12.239], [3.892, 2.138, 5.712], [4.679, 3.568, 7.725], [0.535, 7.675, 8.07], [0.061, 2.708, 6.261], [8.006, 3.464, 11.518], [7.195, 4.681, 5.763], [7.486, 8.92, 6.35], [1.434, 8.998, 8.314], [0.747, 5.16, 5.25], [8.096, 6.69, 15.997], [3.81, 9.864, 5.89], [10.469, 7.201, 9.522], [7.537, 0.787, 10.952], [5.972, 8.248, 12.586], [3.077, 1.751, 12.158], [7.202, 4.192, 7.301], [10.064, 4.243, 5.912], [7.171, 6.084, 11.515], [3.357, 5.791, 10.95], [5.148, 2.332, 8.653], [7.341, 6.294, 5.702], [0.371, 0.977, 8.517], [4.098, 2.736, 11.369], [2.236, 0.09, 10.215], [2.702, 7.331, 5.378], [9.688, 4.899, 7.364], [8.979, 2.593, 8.337], [5.714, 4.137, 5.285], [1.744, 5.973, 10.916], [3.699, 4.301, 11.497], [8.301, 5.028, 9.506], [9.943, 1.676, 7.386], [3.806, 7.021, 11.887], [5.21, 1.019, 7.666], [3.865, 9.706, 12.049], [10.078, 0.817, 26.907], [6.785, 9.318, 16.807], [9.933, 1.503, 23.261], [1.328, 3.21, 24.892], [3.081, 4.628, 25.373], [1.328, 1.965, 26.479], [8.334, 7.21, 26.482], [6.822, 0.726, 16.639], [6.58, 4.629, 25.372], [8.135, 1.038, 22.656], [0.968, 4.154, 19.572], [4.833, 9.827, 19.422], [7.404, 5.895, 18.594], [0.81, 7.279, 23.067], [3.376, 6.788, 19.723], [8.34, 8.459, 24.9], [3.439, 4.788, 23.21], [1.33, 5.738, 25.092], [10.081, 9.874, 25.385], [1.332, 8.46, 24.899], [1.492, 1.39, 23.018], [8.227, 7.194, 22.068], [10.084, 8.506, 26.862], [3.08, 8.508, 26.855], [8.33, 1.963, 26.477], [3.078, 3.26, 26.848], [3.937, 3.299, 17.451], [4.498, 2.63, 19.344], [10.079, 3.259, 26.853], [4.829, 0.49, 25.089], [6.689, 9.914, 23.08], [4.605, 1.089, 20.608], [6.255, 1.877, 22.715], [2.683, 7.433, 22.744], [3.615, 6.148, 21.638], [8.299, 5.354, 22.517], [4.831, 5.742, 25.084], [1.134, 3.275, 17.341], [6.577, 3.259, 26.843], [4.338, 4.0, 20.805], [3.078, 9.876, 25.382], [4.692, 0.362, 22.609], [3.084, 6.065, 26.901], [5.419, 0.893, 18.215], [8.332, 0.486, 25.093], [2.884, 10.263, 23.318], [10.105, 5.638, 23.416], [3.486, 2.054, 22.834], [3.079, 0.82, 26.904], [8.619, 3.694, 18.911], [1.327, 0.488, 25.094], [4.827, 3.216, 24.889], [6.579, 9.877, 25.381], [4.818, 9.277, 21.367], [6.581, 6.066, 26.9], [5.475, 6.75, 21.87], [8.335, 3.21, 24.891], [8.332, 5.739, 25.089], [6.639, 8.274, 21.626], [4.908, 3.511, 22.729], [4.828, 1.965, 26.473], [4.833, 7.212, 26.479], [10.08, 6.064, 26.905], [10.081, 4.625, 25.377], [2.144, 7.32, 17.548], [1.331, 7.211, 26.484], [0.824, 0.191, 21.439], [6.582, 8.508, 26.853], [0.269, 8.199, 21.222], [4.831, 8.464, 24.897], [6.577, 0.819, 26.902], [6.518, 7.554, 17.667], [5.072, 5.647, 15.184], [1.045, 1.221, 15.776], [4.208, 2.935, 16.023], [8.328, 3.207, 16.131], [8.941, 0.442, 15.878], [6.604, 4.575, 23.302], [10.327, 9.563, 21.734], [3.081, 7.776, 18.564], [8.835, 4.844, 14.256], [1.136, 2.806, 18.844], [8.234, 7.217, 13.521], [0.27, 3.624, 15.133], [1.396, 5.621, 21.486], [2.92, 9.216, 19.193], [4.606, 8.118, 18.013], [2.375, 2.081, 19.206], [10.348, 1.944, 19.087], [7.241, 4.709, 20.786], [8.746, 2.162, 19.272], [7.292, 4.564, 19.301], [9.141, 2.198, 13.956], [5.025, 4.036, 15.282], [4.952, 1.665, 15.758], [10.345, 9.272, 23.278], [8.864, 9.976, 21.418], [8.344, 1.925, 20.696], [6.469, 5.661, 14.299], [8.086, 1.29, 18.255], [6.585, 8.576, 19.566], [9.682, 4.367, 21.275], [1.277, 3.08, 21.801], [5.485, 6.169, 16.537], [9.178, 3.432, 14.959], [2.726, 3.083, 15.342], [6.194, 3.65, 18.781], [8.632, 0.655, 14.424], [0.682, 4.322, 21.199], [1.304, 2.638, 15.882], [9.358, 10.197, 13.417], [7.118, 0.692, 14.368], [7.913, 6.164, 14.629], [3.944, 6.171, 14.449]]}, "structure_after_r2SCAN": {"cell_angstrom": [10.5, 10.5, 32.0], "elements": "O O O Si O O Si O O Si Si Si O O Si Si O Si O Si O Si Si Si O O Si O Si O O O Si Si O O Si O O Si O O Si O O O O O O O O O O Si O Si Si O O Si O O O O O O O O Si O O O O O O O Hf Hf Hf Hf Hf Hf O Hf O Hf O O O O Hf O Hf O O O Hf O O Hf O O O O O O Hf Hf O O O O Hf Hf O O O O O O O O O O Hf O O O O O Hf Hf Hf Hf O Hf O Hf O O O O O Hf P O P O O O P P O P O O O O O O O O P P O O O O O O O O O O O O P O O P P P O O P O", "tags": "100100001000001110111101111100100010100001000010111100110001100001110101211222212111111212221122221122111111212121212111212221212211222212121221111111111111111111111111111111111111111111", "positions_angstrom": [[1.428, 10.262, 12.584], [1.394, 6.51, 7.35], [8.62, 4.161, 5.093], [0.368, 6.658, 10.99], [8.257, 10.079, 8.632], [5.277, 7.773, 5.564], [3.845, 8.242, 6.132], [9.301, 0.424, 6.531], [5.139, 8.359, 10.071], [4.896, 7.31, 8.843], [1.675, 0.043, 8.718], [8.517, 4.153, 8.22], [9.757, 8.275, 7.264], [2.667, 0.768, 7.681], [8.416, 10.01, 10.275], [6.998, 2.268, 10.965], [5.66, 2.412, 11.872], [6.628, 7.547, 6.418], [4.2, 5.997, 9.528], [2.721, 0.212, 11.737], [4.042, 2.247, 9.826], [7.406, 7.533, 12.112], [4.367, 3.67, 6.135], [4.702, 8.342, 11.658], [9.974, 10.128, 10.747], [9.792, 5.545, 11.51], [8.342, 4.973, 11.068], [0.284, 7.953, 12.005], [2.022, 5.938, 5.967], [6.277, 7.185, 7.985], [8.025, 8.578, 11.027], [3.202, 4.806, 6.001], [3.911, 0.792, 6.67], [8.727, 9.536, 7.182], [6.547, 2.59, 9.428], [3.847, 7.892, 7.736], [10.554, 9.564, 12.163], [3.892, 2.138, 5.712], [4.679, 3.568, 7.725], [0.535, 7.675, 8.07], [0.061, 2.708, 6.261], [8.035, 3.43, 11.482], [7.195, 4.681, 5.763], [7.486, 8.92, 6.35], [1.434, 8.998, 8.314], [0.747, 5.16, 5.25], [8.352, 6.486, 15.895], [3.81, 9.864, 5.89], [10.488, 7.15, 9.5], [7.614, 0.763, 10.948], [6.026, 8.186, 12.59], [3.106, 1.736, 12.147], [7.202, 4.192, 7.301], [10.064, 4.243, 5.912], [7.198, 6.049, 11.494], [3.4, 5.772, 10.954], [5.148, 2.332, 8.653], [7.341, 6.294, 5.702], [0.371, 0.977, 8.517], [4.136, 2.722, 11.376], [2.296, 0.08, 10.189], [2.702, 7.331, 5.378], [9.688, 4.899, 7.364], [8.979, 2.593, 8.337], [5.714, 4.137, 5.285], [1.786, 5.899, 10.874], [3.769, 4.293, 11.514], [8.277, 5.034, 9.487], [9.943, 1.676, 7.386], [3.804, 7.029, 11.878], [5.21, 1.019, 7.666], [3.963, 9.718, 12.022], [10.532, 0.328, 26.729], [7.065, 8.958, 16.62], [10.384, 1.038, 23.069], [1.783, 2.721, 24.713], [3.536, 4.139, 25.194], [1.783, 1.476, 26.301], [8.789, 6.721, 26.304], [7.017, 0.357, 16.522], [7.035, 4.14, 25.194], [8.573, 0.559, 22.529], [1.305, 3.642, 19.379], [5.171, 9.414, 19.295], [7.739, 5.448, 18.436], [1.253, 6.825, 22.888], [3.713, 6.318, 19.507], [8.794, 7.97, 24.722], [3.894, 4.338, 23.029], [1.785, 5.249, 24.914], [10.536, 9.385, 25.207], [1.786, 7.97, 24.721], [1.94, 0.908, 22.855], [8.619, 6.712, 21.866], [10.539, 8.017, 26.684], [3.534, 8.019, 26.677], [8.784, 1.474, 26.299], [3.532, 2.771, 26.669], [4.206, 3.058, 17.314], [4.803, 2.212, 19.179], [10.533, 2.77, 26.674], [5.284, 0.0, 24.91], [7.13, 9.428, 22.916], [4.987, 0.685, 20.45], [6.699, 1.414, 22.566], [3.114, 6.963, 22.528], [4.02, 5.662, 21.426], [8.731, 4.885, 22.352], [5.286, 5.253, 24.906], [1.334, 2.775, 17.146], [7.032, 2.77, 26.665], [4.71, 3.556, 20.633], [3.532, 9.387, 25.203], [5.135, -0.086, 22.482], [3.539, 5.576, 26.722], [5.641, 0.495, 18.031], [8.786, -0.003, 24.915], [3.333, 9.781, 23.136], [10.54, 5.21, 23.234], [3.927, 1.596, 22.697], [3.534, 0.33, 26.725], [8.971, 3.24, 18.764], [1.782, -0.002, 24.916], [5.282, 2.727, 24.711], [7.034, 9.388, 25.203], [5.25, 8.86, 21.202], [7.036, 5.577, 26.722], [5.868, 6.312, 21.597], [8.79, 2.721, 24.713], [8.787, 5.25, 24.91], [7.057, 7.82, 21.435], [5.349, 3.048, 22.561], [5.283, 1.476, 26.295], [5.287, 6.723, 26.301], [10.535, 5.575, 26.727], [10.536, 4.136, 25.199], [2.549, 6.97, 17.322], [1.786, 6.722, 26.305], [1.287, -0.285, 21.25], [7.037, 8.019, 26.674], [0.685, 7.733, 21.037], [5.285, 7.975, 24.718], [7.032, 0.33, 26.723], [6.898, 7.181, 17.557], [5.35, 5.372, 15.108], [1.25, 0.929, 15.33], [4.43, 2.673, 15.886], [8.608, 3.159, 16.032], [9.143, 0.343, 15.742], [7.033, 4.129, 23.127], [10.777, 9.106, 21.552], [3.455, 7.355, 18.395], [9.151, 4.746, 14.118], [1.43, 2.296, 18.643], [8.349, 7.115, 13.46], [0.529, 3.408, 14.969], [1.809, 5.114, 21.276], [3.275, 8.772, 19.066], [4.986, 7.714, 17.89], [2.691, 1.575, 18.932], [10.649, 1.433, 18.908], [7.617, 4.245, 20.628], [9.054, 1.704, 19.123], [7.639, 4.113, 19.14], [9.28, 2.098, 13.816], [5.186, 3.775, 15.073], [5.145, 1.396, 15.614], [10.812, 8.823, 23.095], [9.314, 9.522, 21.254], [8.689, 1.451, 20.549], [6.757, 5.37, 14.219], [8.323, 0.878, 18.116], [6.998, 8.199, 19.383], [10.099, 3.839, 21.151], [1.73, 2.577, 21.589], [5.808, 5.742, 16.488], [9.432, 3.316, 14.841], [2.951, 2.808, 15.204], [6.539, 3.193, 18.621], [8.782, 0.57, 14.311], [1.096, 3.812, 21.021], [1.52, 2.313, 15.638], [9.454, 10.09, 13.299], [7.275, 0.543, 14.252], [8.152, 5.98, 14.524], [4.304, 6.063, 14.384]]}, "run_times": ["melt and quench of 2 cells with the learned potential PET-MAD, 64 runs (186 atoms): 3,452 to 8,199 s each on 4 vCPUs (AMD EPYC, Intel Xeon).", "r²SCAN relaxation, 126 runs (186 atoms): 158 to 898 s each on 16 vCPUs (AMD EPYC, Intel Xeon).", "HSE06 single point, 4 runs (186 atoms): 742 to 1,096 s each on 16 vCPUs (AMD EPYC)."]}